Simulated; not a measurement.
{"formula": "NaPtUS3", "space_group": "Cmcm", "property": "effective masses", "method": {"name": "r²SCAN without spin–orbit coupling or phonons, as the bare bands' conductivity masses, averaged over each edge's carriers at 300 K", "program": "The DFT code and BoltzTraP2 26.3.1"}, "notes": ["A carrier's mass is the harmonic mean over directions.", "The distance to the next band is the least at one k-point, among the states within 0.1 eV of the edge.", "The masses are averaged over magnetic domains.", "The moments are held in their order, which a real crystal may have lost at 300 K. Another order, even of nearly the same energy, can halve or double a heavy mass.", "In reality an actinide's 5f bands are much changed by spin–orbit coupling and by correlation, which are left out, so the figures for any edge that is made of them are only a rough guide.", "The remaining notes are on the crystal's structure and ground state.", "A partly filled 5f shell has several states in r²SCAN, and a calculation can end in one that is up to 0.1 eV per atom above the lowest, with another gap and another ranking of the magnetic orders.", "The ground state's moments on uranium are the spins alone, without the orbital moments that spin–orbit coupling brings. The real moments on uranium, and their order, may be quite different, or they may vanish.", "r²SCAN puts the filled 5f levels of uranium too high and the empty ones too low, so the real gap may be much wider than r²SCAN's.", "The ground state's two gaps alone don't show whether spin–orbit coupling has inverted the bands.", "With spin–orbit coupling a gap in r²SCAN is usually too narrow, unless the bands are inverted, so it needn't be nearer the real one than the gap without.", "r²SCAN can choose the wrong magnetic order, or give one to a crystal that really has none."], "caution": "Some of these results are doubtful; see the notes after them.", "structure": {"cell": {"a": 3.989, "b": 12.796, "c": 10.216}, "sites": [["Na", "4c", 0, 0.2608, 0.25], ["Pt", "4c", 0, 0.5678, 0.25], ["U", "4a", 0, 0, 0], ["S", "4c", 0, 0.9404, 0.25], ["S", "8f", 0, 0.3638, 0.5403]], "relaxed_in": "r²SCAN", "starting_structure": "a calculated one from the Alexandria database"}, "values": {"electron_mass_mₑ": 5.3, "electron_masses_by_direction_mₑ": {"along a": 3.0, "along b": 7.9, "along c": 9.1}, "electron_density_of_states_mass_mₑ": 6.8, "effective_density_of_conduction_states_at_300_K_per_cm3": 4.5e+20, "distance_to_the_next_conduction_band_of_its_spin_eV": 0.0, "hole_mass_mₑ": 3.3, "hole_masses_by_direction_mₑ": {"along c": 1.7, "along a": 3.8, "along b": 28}, "hole_density_of_states_mass_mₑ": 11, "effective_density_of_valence_states_at_300_K_per_cm3": 8.8e+20, "distance_to_the_next_valence_band_of_its_spin_eV": 0.0}, "ground_state": {"method": "r²SCAN", "program": "dft", "energy_above_hull_meV_per_atom": 120, "magnetic_order": "antiferromagnetic"}, "notes_on_the_results": {"notes": ["The gap of these bands, 0.56 eV, is well under HSE06's, 1.12, so their edges may be other states than the real ones, or have other shapes.", "The magnetic cell is twice as large as the crystal's primitive cell. That folds the bands, so the next band can be the same one, brought from another wavevector."], "on_the_method": {"known_error": "We have no test on magnets or on bands as narrow as its electrons' and holes', whose masses depend strongly on the functional, and whose real carriers often hop as small polarons."}}, "run_times": {"this_property": ["r²SCAN single point with band energies, 7 runs (24 atoms, 240 k-points, spin-polarised): from 2.2 min (bands at 2 k-points) to 6.5 min (bands at 320 k-points) on 16 vCPUs (Intel Xeon), summing to 30 min.", "BoltzTraP2, band interpolation and Boltzmann transport (24 atoms, 28 bands, 763 irreducible k-points): 21 s on 4 vCPUs (AMD EPYC).", "Together these used 8.1 vCPU-hours."]}}